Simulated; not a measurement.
{"formula": "LuCr4Cm3O12", "space_group": "Pm", "property": "magnetic ground state among collinear orders", "method": {"name": "r²SCAN+U (U = 1 eV on Cr)", "program": "dft", "known_error": "On oxides and halides with a U in our tests, it told rightly whether a magnet has a net moment or is an antiferromagnet in 158 of 184, missed measured ordered moments by 0.3 μB on average, and gave an order to 10 of 11 that really have none."}, "notes": ["The moments are spins alone, and a site's is that within a sphere whose radius is about 0.4 of its atom's shortest bond.", "A label such as Cr1 counts that element's sites, in the structure's order.", "The values with spin–orbit coupling rest on a further run, with no atom moved and the spins started along c. All the others leave it out.", "Nearly all the compounds of Cm from which the hull is built are copies of like elements' compounds, so a missing competing phase is likelier than usual.", "The fillings of the 5f orbitals in these states weren't compared, so some of the difference between them may not be a coupling of the spins.", "In our tests on oxides, the gap in r²SCAN with a U missed measured ones by 0.5 eV on average, and was about as often too wide as too narrow.", "With spin–orbit coupling a gap in r²SCAN+U is usually too narrow, so it needn't be nearer the real one than the gap without."], "caution": "Some of these results are doubtful; see the notes after them.", "structure": {"cell": {"a": 5.317, "b": 7.648, "c": 5.555, "beta": 89.94}, "sites": [["Lu", "1a", 0.002, 0, -0.0006], ["Cr", "2c", 0.022, 0.2472, 0.5656], ["Cr", "2c", 0.5193, 0.2461, 0.067], ["Cm", "1a", 0.5358, 0, 0.5071], ["Cm", "1b", 0.0357, 0.5, 0.1217], ["Cm", "1b", 0.5058, 0.5, 0.6248], ["O", "1a", 0.1134, 0, 0.6081], ["O", "1a", 0.4049, 0, 0.0921], ["O", "1b", 0.6113, 0.5, 0.0439], ["O", "1b", 0.9304, 0.5, 0.5387], ["O", "2c", 0.2233, 0.2956, 0.8612], ["O", "2c", 0.3243, 0.2961, 0.3652], ["O", "2c", 0.7286, 0.1974, 0.7768], ["O", "2c", 0.8283, 0.1917, 0.2619]], "relaxed_in": "r²SCAN+U (U = 1 eV on Cr)", "starting_structure": "a guess, made by putting other elements into another crystal's structure, with its cell estimated from like compounds, by learned potentials and a fit to DFT's volumes"}, "values": {"magnetic_order": "antiferromagnetic", "kind_of_order_is_decided_in_this_method": true, "net_moment_μB_per_formula_unit": 0.0, "site_moments_μB": {"Cr1": [2.38, -2.38], "Cr2": [2.4, -2.4], "Cm1": [6.35, -6.35], "Cm2": [6.33, -6.33], "Cm3": [6.35, -6.35]}, "with_spin_orbit": {"sizes_of_spin_moments_μB": {"Cr": 2.39, "Cm": 6.16}}, "without_it_on_the_same_k_points": {"sizes_of_spin_moments_μB": {"Cr": 2.39, "Cm": 6.34}}, "list_of_orders": [{"order": "the ground state's order (spins opposed in all of the Cm1–Cr2 pairs at 3.10 Å, none of the Cm3–Cr2 pairs at 3.14 Å, none of the Cr2–Cr2 pairs at 3.77 Å, none of the Cr1–Cr1 pairs at 3.78 Å, half of the Cr1–Cr2 pairs at 3.85 Å and none of the Cm1–Cm3 pairs at 3.88 Å)", "energy_meV_per_magnetic_atom": -46}, {"order": "spins opposed in all of the Cm1–Cr2 pairs at 3.10 Å, all of the Cm3–Cr2 pairs at 3.14 Å, none of the Cr2–Cr2 pairs at 3.77 Å, none of the Cr1–Cr1 pairs at 3.78 Å, half of the Cr1–Cr2 pairs at 3.85 Å and all of the Cm1–Cm3 pairs at 3.88 Å", "energy_meV_per_magnetic_atom": -46}, {"order": "Cm opposed to Cr (spins opposed in all of the Cm1–Cr2 pairs at 3.10 Å, all of the Cm3–Cr2 pairs at 3.14 Å, none of the Cr2–Cr2 pairs at 3.77 Å, none of the Cr1–Cr1 pairs at 3.78 Å, none of the Cr1–Cr2 pairs at 3.85 Å and none of the Cm1–Cm3 pairs at 3.88 Å)", "energy_meV_per_magnetic_atom": -45}, {"order": "spins opposed in half of the Cm1–Cr2 pairs at 3.10 Å, half of the Cm3–Cr2 pairs at 3.14 Å, all of the Cr2–Cr2 pairs at 3.77 Å, all of the Cr1–Cr1 pairs at 3.78 Å, all of the Cr1–Cr2 pairs at 3.85 Å and none of the Cm1–Cm3 pairs at 3.88 Å", "energy_meV_per_magnetic_atom": -43}, {"order": "parallel spins", "energy_meV_per_magnetic_atom": 0}]}, "ground_state": {"method": "r²SCAN+U", "program": "dft", "energy_above_hull_meV_per_atom": 6}, "notes_on_the_results": {"notes": ["By their coarse meshes of k-points, the list's energies can be several meV off.", "Spins are opposed in all of the Cm1–Cr2 pairs at 3.09 Å and in none of the Cm3–Cr2 pairs at 3.13 Å. The pairs that O bridges at over 140° are Cr–O–Cr at 3.76 to 3.88 Å (143 to 151°), all parallel; Cr–O–Cr at 3.85 Å (145 to 151°), 4/7 opposed; and Cm–O–Cm at 5.13 Å (155 to 158°), all parallel.", "This is the lowest state found from 51 collinear starts. The list's distances and energies, per Cr or Cm atom, are from rougher runs with fewer k-points, on the structure relaxed from parallel spins. With the two compared states relaxed and with the full k-points, this state lies 48 meV per Cr or Cm atom below parallel spins. The list leaves out further states, from −44 up.", "The ground state's band edges weren't searched for again with spin–orbit coupling, so its gap with that may be too wide."]}}